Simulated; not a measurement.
{"formula": "Pd2Se3", "space_group": "C2/m", "property": "electric field gradients and quadrupole couplings", "method": {"name": "r²SCAN", "program": "dft", "known_error": "In our tests on 74 crystals, 83 quadrupole couplings of various elements lay typically 10% from the measured ones, and within 25% four times in five, though small ones can be far off."}, "notes": ["The gradients are for atoms at rest. Vzz is the tensor's principal value of largest size. A site's number counts its element's sites in the structure's order."], "caution": "Some of these results are doubtful; see the notes after them.", "structure": {"cell": {"a": 14.983, "b": 3.851, "c": 7.394, "beta": 100.15}, "sites": [["Pd", "2a", 0, 0, 0], ["Pd", "2d", 0, 0.5, 0.5], ["Pd", "4i", 0.2466, 0, 0.7402], ["Se", "4i", 0.1753, 0, 0.0736], ["Se", "4i", 0.3331, 0, 0.4635], ["Se", "4i", 0.4556, 0, 0.176]], "relaxed_in": "r²SCAN", "starting_structure": "a calculated one from the Open Quantum Materials Database"}, "values": {"sites": {"Pd1": {"Vzz_1e21_V_per_m2": null}, "Pd2": {"Vzz_1e21_V_per_m2": null}, "Pd3": {"Vzz_1e21_V_per_m2": null}, "Se1": {"Vzz_1e21_V_per_m2": 11.1, "asymmetry": 0.44, "Vzz_axis": "at 53° to its shortest bond (to Pd)"}, "Se2": {"Vzz_1e21_V_per_m2": 12.6, "asymmetry": 0.71, "Vzz_axis": "at 44° to its shortest bond (to Pd)"}, "Se3": {"Vzz_1e21_V_per_m2": -21.1, "asymmetry": 0.17, "Vzz_axis": "at 58° to its shortest bond (to Pd)"}}}, "ground_state": {"method": "r²SCAN", "program": "dft", "energy_above_hull_meV_per_atom": 111, "magnetic_order": "none"}, "notes_on_the_results": {"notes": ["In 10²¹ V/m², Vzz comes out as +2.5 (asymmetry 0.00) at Pd1, +2.56 (asymmetry 0.45) at Pd2 and +1.61 (asymmetry 0.18) at Pd3. That isn't given as a value, since it's what is left of large parts that cancel, on which our codes have disagreed.", "By Löwdin's projections, Se1's p orbital along the axis of Vzz holds 1.32 electrons, and the two across it 1.45 each on average; Se2's p orbital along the axis of Vzz holds 1.34 electrons, and the two across it 1.49 each on average; Se3's p orbital along the axis of Vzz holds 1.60 electrons, and the two across it 1.37 each on average. These counts move charge from anions to cations, so they compare only between sites with like neighbours, and to about 0.03 electron. In our tests such counts followed large changes of a gradient, but not always those of about 10%.", "The remaining notes are on the crystal's structure and ground state.", "Another structure of this formula, one from OQMD in space group Pmmn, lies 100 meV per atom below the crystal."]}, "run_times": {"this_property": ["r²SCAN single point with electric field gradients, 2 runs (10 atoms): 34 s (972 k-points) and 52 s (2,160 k-points) on 16 vCPUs (Intel Xeon).", "r²SCAN single point (10 atoms, 480 k-points): 35 s on 16 vCPUs (Intel Xeon).", "Together these used 32 vCPU-minutes."]}}